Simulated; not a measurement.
{"formula": "BaAl2Te4", "space_group": "P4/nbm", "property": "effective masses", "method": {"name": "r²SCAN+rVV10 without spin–orbit coupling or phonons, as the bare bands' conductivity masses, averaged over each edge's carriers at 300 K", "program": "The DFT code and BoltzTraP2 26.3.1", "known_error": "In our tests against HSE06 with spin–orbit coupling, r²SCAN's mean masses were 8% off for the electrons of 12 semiconductors and 13% off for the holes of nine, which were mostly too light."}, "notes": ["A carrier's mass is the harmonic mean over directions.", "The distance to the next band is the least at one k-point, among the states within 0.1 eV of the edge.", "Spin–orbit coupling on its heavy atoms can change the masses markedly.", "The remaining notes are on the crystal's structure and ground state.", "The gap in r²SCAN+rVV10 is typically 20 to 30% too narrow, by our tests.", "With spin–orbit coupling a gap in r²SCAN+rVV10 is usually too narrow, so it needn't be nearer the real one than the gap without."], "values": {"electron_mass_mₑ": 0.33, "electron_masses_by_direction_mₑ": {"in the ab plane": 0.34, "along c": 0.3}, "electron_density_of_states_mass_mₑ": 0.32, "effective_density_of_conduction_states_at_300_K_per_cm3": 4.6e+18, "conduction_bottom_at": "Γ", "distance_to_the_next_conduction_band_eV": 1.09, "hole_mass_mₑ": 0.81, "hole_masses_by_direction_mₑ": {"in the ab plane": 0.86, "along c": 0.73}, "hole_density_of_states_mass_mₑ": 1.8, "effective_density_of_valence_states_at_300_K_per_cm3": 5.9e+19, "valence_top_at": "Γ", "distance_to_the_next_valence_band_eV": 0.0}, "structure": {"origin_choice": 2, "cell": {"a": 8.551, "c": 6.709}, "sites": [["Ba", "2a", 0.25, 0.25, 0], ["Al", "2c", 0.75, 0.25, 0], ["Al", "2d", 0.75, 0.25, 0.5], ["Te", "8m", 0.0821, 0.9179, 0.2513]], "relaxed_in": "r²SCAN+rVV10", "starting_structure": "a measured one from the Crystallography Open Database"}, "ground_state": {"method": "r²SCAN+rVV10", "program": "dft", "energy_above_hull_meV_per_atom": 0, "magnetic_order": "none"}, "run_times": {"this_property": ["r²SCAN+rVV10 single point with band energies, 6 runs (14 atoms, 24 k-points): from 7 s (bands at 20 k-points) to 27 s (bands at 320 k-points) on 16 vCPUs (AMD EPYC), summing to 1.8 min.", "BoltzTraP2, band interpolation and Boltzmann transport (14 atoms, 5 bands, 566 irreducible k-points): 9 s on 4 vCPUs (AMD EPYC).", "Together these used 30 vCPU-minutes."]}}